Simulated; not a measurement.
{"subject": "In₂O₃ with Ta on 1.56% of the In sites (4.8×10²⁰ cm⁻³)", "series": ["Dopants on 1.56% of the In sites of In₂O₃ (4.8×10²⁰ cm⁻³)", "Ta on In in In₂O₃"], "host": {"name": "In₂O₃", "space_group": "Ia-3", "conventional_vectors_ang": {"a": [0.0, 0.0, -10.157], "b": [0.0, 10.157, 0.0], "c": [10.157, 0.0, 0.0]}, "about": "Its lattice was relaxed beforehand in our DFT code, with r²SCAN.", "conduction_edge_at": "Γ", "valence_edge_at": "0.19 of the way from Γ to H"}, "cell": {"about": "One neutral dopant in a periodic cell with the undoped lattice, so the dopants form an ordered array, all of them substitutional, with no pairs, clusters or compensating defects. It doesn't show whether so much can be dissolved, or how much of it would be active in a real sample. In particular, one neutral dopant can't form a negative DX centre by taking another's electron.", "formula": "In63O96Ta", "nearest_dopants_apart_ang": 14.4, "vectors_ang": [[0.0, 10.157, 10.157], [10.157, 0.0, 10.157], [10.157, 10.157, 0.0]]}, "structure": {"method": "r²SCAN in VASP 6.6.1 (our patched build), on a k-mesh of 3×3×3, through Γ, with our own optimiser. PBEsol first relaxed 12 starts with no symmetry in a cell of 80 atoms: the dopant on each of the 2 distinct sites, and on the best one or two, with its neighbours moved out or in, with a bond broken in either of two ways, and shaken. r²SCAN then relaxed the lowest few there, each with the symmetry that it nearly had, and the best once more with no symmetry and a bond stretched. That search was repeated in a cell of 40 atoms, where free electrons cost more, and its best form, if new, was tried too. The lowest, and up to five others that might be lower at this concentration, were then relaxed in this cell. A form with less symmetry is taken only if it's lower by about 0.03 eV. In r²SCAN, a dopant whose valence differs from the replaced atom's began with a moment, and unless one is given lost it, or was lower without it. A hybrid's own relaxation, which wasn't run, might trap a carrier that this leaves free.", "known_error": "The search can miss a lower form for a dopant with two or more spare electrons. ", "site": "In 24d, beside 6 O", "point_group": "2", "keeps_the_site's_symmetry": true, "dopant's_move_ang": 0.02, "bonds_ang": ["O 1.956", "O 1.956", "O 1.969", "O 1.969", "O 2.132", "O 2.132"], "the_replaced_atom's_bonds_ang": ["O 2.135", "O 2.135", "O 2.205", "O 2.205", "O 2.228", "O 2.228"], "atoms_near_the_dopant_ang": ["Ta 0.000 0.000 0.000", "O -1.434 -0.866 -1.009", "O -1.434 0.866 1.009", "O 0.636 1.207 -1.420", "O 0.635 -1.207 1.420", "O 1.182 -1.367 -1.132", "O 1.182 1.367 1.132", "In 2.241 0.020 2.555", "In 2.241 -0.020 -2.555", "In -0.319 -2.219 -2.575", "In -0.319 2.219 2.575", "In 2.245 -2.561 0.320", "In 2.245 2.561 -0.320", "O 3.497 0.969 -1.110", "O 3.497 -0.969 1.110", "In -2.878 0.016 -2.558", "In -2.878 -0.016 2.558", "In -0.350 2.891 -2.543", "In -0.350 -2.891 2.543", "In -2.895 -2.568 -0.321", "In -2.895 2.568 0.321", "O -1.421 1.336 -3.492", "O -1.421 -1.336 3.492", "O 0.878 -0.965 -3.929", "O 0.878 0.964 3.929"], "other_forms": [{"energy_over_it_eV": 0.24, "site": "In 8b, beside 6 O", "point_group": "-3", "keeps_the_site's_symmetry": true, "dopant's_move_ang": 0.0, "bonds_ang": ["O 2.009", "O 2.009", "O 2.009", "O 2.009", "O 2.009", "O 2.009"]}], "notes": ["Another site or form lies close, and the other methods might prefer it."]}, "lattice_strain": {"method": "r²SCAN in VASP 6.6.1 (our patched build): the doped cell's stress, less the undoped cell's and corrected for the plane waves' cutoff and the forces left on its atoms, over the host's stiffness. This is the strain that would free the cell, to first order, averaged over the dopant's orientations. It includes the free carriers' own effect. The bands below are at the undoped lattice, and the gap's further change is the undoped host's under this strain, in r²SCAN.", "known_error": "Against measured lattices, for 17 dopants in Si, Ge, diamond, GaAs, GaSb and two oxides, the median error in the strain over the dopants' density was 0.25 Å³, or 9%, with every sign right, which passed our check. In those oxides, Nb's in SrTiO₃ was 1% too large, and Sn's in In₂O₃ 37% too small. It has no layered host.", "mean_linear_strain_percent": 0.12, "linear_strain_over_the_dopants'_density_ang3": 2.52, "gap's_further_change_eV": -0.02}, "bands": {"method": "Each method is a self-consistent run in VASP 6.6.1 (our patched build) on the structure above, with a Gaussian smearing of 0.08 eV and no spin–orbit coupling. Our own script unfolds its orbitals by projecting them on the host's Bloch states. A doped cell's band edge is where most of the weight of the host's edge state has gone, so the dopant's own states may lie in the gap beyond it. Where the dopant splits degenerate states, an edge or valley is the mean of those that fold onto one k-point of the cell. Changes are from the same cell with no dopant, and an edge's own shift is against the mean potential at the cores of the host's atoms beyond the dopant's neighbours. A share on an atom is that of the weight within all the atoms' spheres. Carriers count as free where over half of their orbital (or 35%, if that gives a whole number of them) lies on the host's few states nearest the edge, or nearly all on its nearest dozen, and the edge itself holds some. Two filled orbitals that share one such state evenly count as one. The plane waves reach 430 eV, with the PAW files In_d_GW, O_GW and Ta_pv. The undoped host's Fermi surface for that many carriers comes from fine k-meshes of its primitive cell, in the same method, at 0 K, and gives the rigid bands' values. The unfolded band's shift and slope at one pair of k-points then give the values with the dopant, and those with the same carriers in a uniform background in its place. Those points lie away from the array's Bragg planes, on HSE06's surface for the nearest of 0.5, 1, 2 or 3 carriers in the cell. An ordered array also slows an orbital just by mixing in the host's states that it folds nearby, as a random alloy wouldn't. So the slope is divided by that which the same mixture of up to 14 of the nearest would have in the rigid bands. The Fermi level and the edges keep the array's repulsion between those states, except among nearly level ones, whose mean is taken. The optical mass is ne²/ε₀ωp², with ωp unscreened, so a measured plasma edge lies lower by about √ε∞. It has no enhancement by phonons. None of these functionals has the carriers' dynamical screening, which narrows a real doped crystal's gap, and only the hybrid has part of their exchange. The absorption edge is the lowest vertical transition that the carriers don't block, whether or not it's allowed, with no excitons or band tails. The band that holds no carriers is taken to shift as its edge does. The array folds host states near the conduction edge onto each other, and the dopant's self-consistent potential mixes them. The scattering potential is the root-mean-square matrix element between those that first become nearly level, about 0.99 eV from the edge and 0.54 Å⁻¹ apart, times the cell's volume. Where a second band is nearly level at the same wavevector, the mean includes the element with it too, which may be zero by symmetry. In the Born approximation the rate of scattering between them goes as its square. It isn't a mobility, and says nothing of scattering between other states. It's left out where the dopant mixes them strongly with further levels. Levels are from the doped cell's valence edge, and their ranges are over the k-points that were run. The dopant's own are the states with over a quarter of their weight on it, within the energies that were looked at.", "known_error": "The masses missed our check against measured plasma energies: for 10 pairs of host and dopant, HSE06's median error was 32%, and the meta-GGAs' 19 to 34%. In HSE06, Mo in In₂O₃ got no mass, and counts as a miss. P in Ge was within 1%, Sn in In₂O₃ about 10% too light, C in GaAs 45% too heavy, and Nb in SrTiO₃ 65% too light. Two labs' masses for Al in ZnO themselves differ by a factor of 1.8. The rise of the absorption edge, or of the Fermi level over the valence edge, missed our check: for 10 donors in oxides and GaN, HSE06's was always above the measured one, by a median of 0.24 eV, or 82%, and the meta-GGAs' by 0.23 to 0.29 eV. It had the right order in 39 of the 41 pairs of one lab's samples that differ by over 0.05 eV. The gap's narrowing by carriers missed our check: for Si in β-Ga₂O₃ and Zn in GaAs, HSE06 gave only about 12% of that inferred from measurements, and the meta-GGAs about 5%. In our tests on F in ZnO and Al in Si, a cutoff of 620 eV with finer grids moved the meta-GGAs' change of gap, Fermi level and mass by at most 1%. For Al in 54 atoms of Si, a finer k-mesh moved HSE06's by 3%, 1% and under 1%. The array's shape matters. For 147 dopants in two shapes of cell, scaled to one concentration, r²SCAN's change of gap differed by a median of 0.012 eV (28% of it), and for one in ten by over 0.04 eV, or more than its own size. Between two shapes of cell, for 120 donors and acceptors in r²SCAN, the dopant's effect on the Fermi level differed by a median of 0.006 eV (2% of its depth), and for one in ten by over 0.04 eV (9%). Its effect on the mass differed by under 4% of the mass for nine in ten. ", "r²SCAN, a meta-GGA": {"k_mesh": "3×3×3, through Γ", "spin": "It was run without spin.", "outcome": "Each dopant gives 2 free electrons to the host's conduction band, or 9.5×10²⁰ cm⁻³.", "undoped_gap_eV": 1.647, "gap_change_eV": 0.021, "conduction_edge": {"shift_eV": -0.014, "weight_kept_percent": 99, "on_the_dopant_percent": 0.4}, "valence_edge": {"shift_eV": -0.035, "weight_kept_percent": 93, "on_the_dopant_percent": 0.0, "split_between": [{"shift_eV": -0.2, "weight_percent": 19}, {"shift_eV": -0.004, "weight_percent": 76}]}, "free_electrons": {"with_the_dopant": {"fermi_level_above_the_conduction_edge_eV": 1.188, "fermi_level_above_the_valence_edge_eV": 2.856, "absorption_edge's_rise_eV": 1.221, "optical_mass_in_electron_masses": 0.394, "unscreened_plasma_energy_eV": 1.83}, "undoped_in_a_uniform_background": {"gap_change_eV": -0.02, "fermi_level_above_the_conduction_edge_eV": 1.212, "absorption_edge's_rise_eV": 1.204, "optical_mass_in_electron_masses": 0.388, "unscreened_plasma_energy_eV": 1.84}, "undoped_with_rigid_bands": {"fermi_level_above_the_conduction_edge_eV": 1.207, "absorption_edge's_rise_eV": 1.219, "optical_mass_in_electron_masses": 0.389, "unscreened_plasma_energy_eV": 1.84, "states_at_the_fermi_level_per_eV_cm3": 1.6e+21}, "rigid_bands'_change_with_spin_orbit_coupling": {"fermi_level's_depth_eV": -0.001, "optical_mass_percent": 0}}, "band_at_the_fermi_surface": {"slope_over_the_undoped_band's": 0.99, "with_only_the_seven_nearest_put_down_to_the_array": 0.99, "with_the_array's_own_slowing": 0.98, "weight_kept_percent": 98, "on_the_dopant_percent": 0.3, "on_the_replaced_atom_when_undoped_percent": 0.8}, "scattering_potential_for_electrons_eV_ang3": 47.0, "dopant's_own_levels": [{"shell": "d", "lies": "in the conduction band", "mean_eV": 4.26, "range_eV": [3.89, 4.98], "filled_percent": 0, "on_the_dopant_percent": 46}], "energies_looked_at_eV": [-1.2, 5.2]}, "TASK, a meta-GGA made for band gaps": {"k_mesh": "3×3×3, through Γ", "spin": "It was run without spin.", "outcome": "Each dopant gives 2 free electrons to the host's conduction band, or 9.5×10²⁰ cm⁻³.", "undoped_gap_eV": 2.666, "gap_change_eV": -0.011, "conduction_edge": {"shift_eV": -0.047, "weight_kept_percent": 99, "on_the_dopant_percent": 0.4}, "valence_edge": {"shift_eV": -0.036, "weight_kept_percent": 92, "on_the_dopant_percent": 0.0, "split_between": [{"shift_eV": -0.213, "weight_percent": 19}, {"shift_eV": -0.002, "weight_percent": 76}]}, "free_electrons": {"with_the_dopant": {"fermi_level_above_the_conduction_edge_eV": 1.097, "fermi_level_above_the_valence_edge_eV": 3.752, "absorption_edge's_rise_eV": 1.099, "optical_mass_in_electron_masses": 0.401, "unscreened_plasma_energy_eV": 1.81}, "undoped_in_a_uniform_background": {"gap_change_eV": -0.051, "fermi_level_above_the_conduction_edge_eV": 1.119, "absorption_edge's_rise_eV": 1.082, "optical_mass_in_electron_masses": 0.394, "unscreened_plasma_energy_eV": 1.83}, "undoped_with_rigid_bands": {"fermi_level_above_the_conduction_edge_eV": 1.11, "absorption_edge's_rise_eV": 1.124, "optical_mass_in_electron_masses": 0.396, "unscreened_plasma_energy_eV": 1.82, "states_at_the_fermi_level_per_eV_cm3": 1.6e+21}}, "band_at_the_fermi_surface": {"slope_over_the_undoped_band's": 0.99, "with_only_the_seven_nearest_put_down_to_the_array": 0.99, "with_the_array's_own_slowing": 0.98, "weight_kept_percent": 98, "on_the_dopant_percent": 0.5, "on_the_replaced_atom_when_undoped_percent": 0.9}, "scattering_potential_for_electrons_eV_ang3": 43.0, "dopant's_own_levels": [{"shell": "d", "lies": "in the conduction band", "mean_eV": 4.66, "range_eV": [4.51, 4.98], "filled_percent": 0, "on_the_dopant_percent": 46}, {"shell": "d", "lies": "in the conduction band", "mean_eV": 5.33, "range_eV": [5.26, 5.41], "filled_percent": 0, "on_the_dopant_percent": 50}], "energies_looked_at_eV": [-1.1, 6.2]}, "LAK, a meta-GGA made for gaps and bonding": {"k_mesh": "3×3×3, through Γ", "spin": "It was run without spin.", "outcome": "Each dopant gives 2 free electrons to the host's conduction band, or 9.5×10²⁰ cm⁻³.", "undoped_gap_eV": 1.917, "gap_change_eV": 0.026, "conduction_edge": {"shift_eV": -0.007, "weight_kept_percent": 99, "on_the_dopant_percent": 0.4}, "valence_edge": {"shift_eV": -0.033, "weight_kept_percent": 92, "on_the_dopant_percent": 0.0, "split_between": [{"shift_eV": -0.195, "weight_percent": 20}, {"shift_eV": -0.002, "weight_percent": 75}]}, "free_electrons": {"with_the_dopant": {"fermi_level_above_the_conduction_edge_eV": 1.152, "fermi_level_above_the_valence_edge_eV": 3.095, "absorption_edge's_rise_eV": 1.188, "optical_mass_in_electron_masses": 0.398, "unscreened_plasma_energy_eV": 1.82}, "undoped_in_a_uniform_background": {"gap_change_eV": -0.005, "fermi_level_above_the_conduction_edge_eV": 1.174, "absorption_edge's_rise_eV": 1.178, "optical_mass_in_electron_masses": 0.391, "unscreened_plasma_energy_eV": 1.83}, "undoped_with_rigid_bands": {"fermi_level_above_the_conduction_edge_eV": 1.172, "absorption_edge's_rise_eV": 1.182, "optical_mass_in_electron_masses": 0.392, "unscreened_plasma_energy_eV": 1.83, "states_at_the_fermi_level_per_eV_cm3": 1.6e+21}}, "band_at_the_fermi_surface": {"slope_over_the_undoped_band's": 0.99, "with_only_the_seven_nearest_put_down_to_the_array": 0.98, "with_the_array's_own_slowing": 0.98, "weight_kept_percent": 98, "on_the_dopant_percent": 0.4, "on_the_replaced_atom_when_undoped_percent": 0.9}, "scattering_potential_for_electrons_eV_ang3": 41.0, "dopant's_own_levels": [{"shell": "d", "lies": "in the conduction band", "mean_eV": 4.48, "range_eV": [4.12, 5.2], "filled_percent": 0, "on_the_dopant_percent": 49}], "energies_looked_at_eV": [-1.2, 5.4]}, "no_result": {"HSE06": "It wasn't run in this cell."}, "agreement": "The methods agree on the number of free carriers. At the undoped lattice the gap widens in r²SCAN and LAK, and narrows in TASK. Against the rigid bands', the optical mass changes by no more than 8% in r²SCAN, TASK and LAK."}, "run_times": ["PBEsol relaxation of a doped cell in VASP, 12 runs (80 atoms): 358 to 1,191 s each on 16 vCPUs (AMD EPYC, Intel Xeon).", "r²SCAN relaxation of a doped cell in VASP, 13 runs (40 to 160 atoms): 1,170 to 15,546 s each on 32 vCPUs (AMD EPYC, Intel Xeon).", "PBEsol relaxation of a doped cell in VASP, 12 runs (40 atoms): 120 to 576 s each on 8 vCPUs (AMD EPYC, Intel Xeon).", "r²SCAN relaxation of a doped cell in VASP, 2 runs (40 atoms): 714 to 2,174 s each on 16 vCPUs (AMD EPYC, Intel Xeon).", "r²SCAN bands of the doped cell in VASP (160 atoms): 10,298 s on 32 vCPUs (AMD EPYC).", "r²SCAN bands of the undoped cell in VASP (160 atoms): 3,623 s on 32 vCPUs (Intel Xeon).", "r²SCAN bands of the undoped cell with carriers in a uniform background in VASP (160 atoms): 4,944 s on 32 vCPUs (AMD EPYC).", "TASK bands of the doped cell in VASP (160 atoms): 10,396 s on 32 vCPUs (AMD EPYC).", "TASK bands of the undoped cell in VASP (160 atoms): 4,369 s on 32 vCPUs (Intel Xeon).", "TASK bands of the undoped cell with carriers in a uniform background in VASP (160 atoms): 4,701 s on 32 vCPUs (AMD EPYC).", "LAK bands of the doped cell in VASP (160 atoms): 8,762 s on 32 vCPUs (AMD EPYC).", "LAK bands of the undoped cell in VASP (160 atoms): 3,950 s on 32 vCPUs (Intel Xeon).", "LAK bands of the undoped cell with carriers in a uniform background in VASP (160 atoms): 3,936 s on 32 vCPUs (Intel Xeon).", "r²SCAN stress of the doped cell in VASP (160 atoms): 15,547 s on 32 vCPUs (AMD EPYC).", "r²SCAN stress of the undoped cell in VASP (160 atoms): 5,708 s on 32 vCPUs (Intel Xeon)."]}